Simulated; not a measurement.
{"fragment": "CH2NC(CH3)NC", "formula": "C4H5N2", "face": "Rh(111)", "about": "Part of a network of reactions for the thermal atomic layer deposition of Rh on itself. The slab was cut from the crystal at rev-vdW-DF2's lattice (a = 3.811 Å), and is 6.6 Å thick, with its lowest 50% of atoms held. In rev-vdW-DF2's tests of this slab with Cl, CO and an adatom, a finer k-mesh than the energies' moved an energy of adsorption by up to 0.01 eV (0.6%), a wider cell (where the site was the same) by 0.04 eV (2.1%), and more held layers by 0.06 eV (3.0%), where the percentages are of those energies' mean size. The clean slab has no moment in rev-vdW-DF2, but r²SCAN+rVV10 has a magnetic state that is 3 meV an atom lower, which isn't used.", "method": "Plane-wave PAW DFT. rev-vdW-DF2 made the structures and vibrations, from starts that learned potentials proposed, and r²SCAN+rVV10, optB88-vdW and RPBE are single points on those structures. optB88-vdW is close kin to rev-vdW-DF2, so their agreement shows little, and RPBE has no dispersion, so it binds large fragments too weakly. A star marks what is adsorbed. Each fragment is alone in its cell on a clean face, where a film that grows is crowded and rough. Energies are electronic, with no zero-point energy unless they say so. The slab is Rh64, with its lowest 32 atoms held, in a cell of 1.01 nm² by 25 Å, with a dipole correction. Its k-mesh is 2×2 shifted for structures and 3×3 shifted for energies, which are extrapolated from a Gaussian smearing of 0.2 eV. Each energy had a search for lower electronic states. rev-vdW-DF2's also tested for a magnet, and the other methods have spin only where it found one. Free molecules and solids were relaxed in rev-vdW-DF2 too, in cells and meshes of their own, and each method has one cutoff for them and the slab. Atoms count as bonded within 1.22 times the sum of their covalent radii plus 0.1 Å, and hollows of different stacking aren't told apart. Wavenumbers are with the slab held still, so by the reduced mass the stretch of a bond to one of its atoms is too low, by up to about half where that atom is much the lighter.", "search": "The learned potential PET-MAD relaxed 112 starts, which were made by docking it at random sites. It then tried 96 changes to the lowest. Another learned potential relaxed 144 more starts. DFT relaxed 4 of the proposed structures.", "known_errors": ["Against 9 binding energies of H, O and small molecules on Ru, Rh and Ir, derived from measurements, the mean absolute error was 0.33 eV (29% of the mean size) in rev-vdW-DF2, 0.49 (43%) in r²SCAN+rVV10, 0.33 (29%) in optB88-vdW and 0.29 (25%) in RPBE. In rev-vdW-DF2, all of them were too strong. RPBE's error is mostly that of NH₃ and two alkanes, which it binds too weakly or not at all. In rev-vdW-DF2, 7 differences between them of over 0.2 eV (0.61 on average) were 25% off, and 100% had the right sign. So rev-vdW-DF2 missed our pass mark (0.2 eV and 25%, with differences under 50% off and 85% right in sign). Trends between faces are barely tested. No measured case had a halogen, a precursor or a large ligand, or was on Mo or a compound.", "A random 75 early fragments were searched again, about three times as hard and from another seed. In rev-vdW-DF2 that found a state over 0.1 eV lower (3% of a mean formation energy) in 6 of them, by at most 0.8 eV. The larger ones among them had had about 50 to 65 starts on PET-MAD, where later ones have 112."], "formation_energy_eV": {"reaction": "4 CH4(g) + 2 NH3(g) → CH2NC(CH3)NC* + 8.5 H2(g)", "rev-vdW-DF2": 4.21, "r²SCAN+rVV10": 4.73, "optB88-vdW": 4.19, "RPBE": 6.18, "range": "1.99 eV, 41% of their mean size (0.54 eV without RPBE)", "signs": "agree"}, "in_rev-vdW-DF2": {"bonded": "C to 3 Rh; N to 1 Rh; C to 1 Rh", "bonds_to_the_slab_Å": {"C1–Rh(s)": [1.97, 2.02, 2.1], "N8–Rh(s)": [2.02], "C9–Rh(s)": [2.1]}, "own_bonds_Å": {"C1–N2": 1.31, "N2–C3": 1.35, "C3–C4": 1.49, "C3–N8": 1.33, "N8–C9": 1.42}, "bader_charge_e": -0.48, "bader_charges_e": {"C1": 0.28, "N2": -1.15, "C3": 1.01, "C4": 0.03, "N8": -1.08, "C9": 0.25}, "work_function_eV": {"clean": 5.43, "with_it": 4.68}, "d_band_centre_of_the_bonded_atoms_when_clean_eV": -1.77, "largest_move_of_a_slab_atom_Å": 0.18, "wavenumbers_cm-1": "62 110 126 158 197 253 261 320 407 461 480 562 589 612 670 843 977 1002 1010 1108 1131 1317 1332 1362 1392 1419 1432 1443 2900 2945 2975 3008 3066", "poses_and_their_eV_above_it_on_the_structures_mesh": [["C to 3 Rh; N to 1 Rh; C to 1 Rh", 0.0], ["C to 3 Rh; N to 1 Rh; C to 1 Rh", 0.05]], "structure_Å": "C1 0.00 0.00 1.33; N2 -0.18 0.14 2.62; C3 -0.50 1.39 3.00; C4 -0.92 1.68 4.40; H5 -2.02 1.77 4.45; H6 -0.49 2.63 4.75; H7 -0.61 0.86 5.05; N8 -0.46 2.34 2.06; C9 -1.02 3.65 2.14; H10 -1.96 3.70 2.70; H11 -0.29 4.40 2.47; Rh(s) -1.41 -0.66 0.06; Rh(s) 1.37 -0.67 0.09; Rh(s) -0.04 1.75 0.18; Rh(s) -1.38 4.06 0.11"}, "run_times": ["a search for a fragment's poses with the learned potential PET-MAD (75 atoms): 655 s on 16 vCPUs (AMD EPYC).", "relaxations with a learned potential, and not DFT (75 atoms): 23 s on one shared H100.", "rev-vdW-DF2 relaxation of a slab, 5 runs (64 to 75 atoms): 27 to 368 s each on 16 vCPUs (AMD EPYC, Intel Xeon).", "rev-vdW-DF2 single point on a slab, with a search for lower electronic states, 3 runs (64 to 75 atoms): 18 to 322 s each on 16 vCPUs (AMD EPYC).", "r²SCAN+rVV10 single point on a slab, with a search for lower electronic states, 2 runs (64 to 75 atoms): 101 to 249 s each on 16 vCPUs (AMD EPYC, Intel Xeon).", "optB88-vdW single point on a slab, with a search for lower electronic states, 2 runs (64 to 75 atoms): 40 to 76 s each on 16 vCPUs (AMD EPYC, Intel Xeon).", "RPBE single point on a slab, with a search for lower electronic states, 2 runs (64 to 75 atoms): 29 to 131 s each on 16 vCPUs (AMD EPYC, Intel Xeon).", "rev-vdW-DF2 force constants of an adsorbate by finite differences in the DFT code, 2 runs (75 atoms): 1,374 to 1,392 s each on 16 vCPUs (Intel Xeon)."]}